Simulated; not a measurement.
{"formula": "VSbSe", "space_group": "C2/m", "property": "one free layer's structure and bands, and the energy to peel it off the crystal", "method": {"name": "r²SCAN+rVV10", "program": "dft", "known_error": "Layers with moments or a Hubbard U are all but untested against measurement, and in our tests of r²SCAN+rVV10 on others its exfoliation energies lay within the wide scatter of measurements for three crystals and 35% under the one measurement for a fourth, and of gapless layers only graphene has been compared, whose work function it put 0.3 eV too low."}, "notes": ["The layer's values leave out spin–orbit coupling.", "The free layer keeps the order of spins that it has within the crystal, and no other was tried.", "r²SCAN can give a metal moments that the real one lacks, so the layer's may be false, and so may the bands that it has with them.", "The shortest contact between the crystal's layers is Se–Se.", "The layer was relaxed with about 14 Å of vacuum between its images, keeping its symmetry, and wasn't tested for distortions or unstable vibrations. Its cell is converged to about 0.3% by its stress, with any steps made between relaxations in fixed cells.", "The space group and the ground state are the bulk crystal's, as are the sizes of the errors in the later notes, though their warnings about the method hold for the layer too.", "The remaining notes are on the crystal's structure and ground state.", "r²SCAN+rVV10 can give a metal moments that are too large, or that the real one lacks, and can choose the wrong order."], "caution": "Some of these results are doubtful; see the notes after them.", "structure": {"free_layer": {"layer_group_in_its_standard_setting": "p2_1/m11", "cell": {"a": 3.425, "b": 13.884, "gamma": 90.0}, "columns": ["element", "x", "y", "height_Å", "moment_within_its_sphere_μB"], "atoms": [["V", 0.25, 0.4107, -0.121, 1.58], ["V", 0.25, 0.9107, -0.121, -1.58], ["V", 0.75, 0.0893, 0.121, -1.58], ["V", 0.75, 0.5893, 0.121, 1.58], ["Sb", 0.25, 0.2216, -1.151, 0.08], ["Sb", 0.25, 0.7216, -1.151, -0.08], ["Sb", 0.75, 0.2784, 1.151, -0.08], ["Sb", 0.75, 0.7784, 1.151, 0.08], ["Se", 0.75, 0.4714, -1.675, -0.1], ["Se", 0.75, 0.9715, -1.675, 0.1], ["Se", 0.25, 0.0286, 1.675, 0.1], ["Se", 0.25, 0.5285, 1.675, -0.1]], "relaxed_in": "r²SCAN+rVV10"}, "bulk_crystal": {"cell": {"a": 14.405, "b": 3.371, "c": 6.92, "beta": 122.98}, "sites": [["V", "4i", 0.2396, 0, 0.3075], ["Sb", "4i", 0.1507, 0, 0.8289], ["Se", "4i", 0.3886, 0, 0.7124]], "relaxed_in": "r²SCAN+rVV10", "starting_structure": "a calculated one from the Alexandria database"}}, "values": {"exfoliation_energy_meV_per_Å2": 23.4, "exfoliation_energy_meV_per_atom": 91, "exfoliation_energy_from_a_better_stacking_meV_per_Å2": 24.3, "layer_band_gap_eV": 0.0, "layer_work_function_eV": 4.64, "layer_magnetic_order": "antiferromagnetic", "layer_thickness_between_outermost_nuclei_Å": 3.35, "layer_strain_when_freed_percent": {"least": 0.3, "greatest": 1.6}, "layer_spacing_in_the_crystal_Å": 6.04, "shortest_contact_between_layers_Å": 3.5}, "ground_state": {"method": "r²SCAN+rVV10", "program": "dft", "energy_above_hull_meV_per_atom": 211, "magnetic_order": "antiferromagnetic"}, "notes_on_the_results": {"notes": ["By an estimate from runs of rigid layers, the crystal would gain 0.8 meV/Å² by sliding its layers to another stacking.", "The cell given is the layer's magnetic one, with 2 times the area of its chemical cell."]}, "run_times": {"this_property": ["r²SCAN+rVV10 single point, 12 runs (12 atoms, spin-polarised): from 23 s (68 k-points, cell with vacuum) to 82 s (748 k-points) on 16 vCPUs (AMD EPYC), summing to 13 min.", "r²SCAN+rVV10 relaxation in a fixed cell, 5 runs (12 atoms, 68 k-points, spin-polarised, cell with vacuum): from 22 s (4 steps) to 31 s (5 steps) on 16 vCPUs (AMD EPYC), summing to 2.1 min.", "r²SCAN+rVV10 single point with band energies (12 atoms, 64 k-points, bands at 95 k-points, spin-polarised, cell with vacuum): 60 s on 16 vCPUs (AMD EPYC).", "Together these used 4.2 vCPU-hours."]}}